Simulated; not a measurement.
{"title": "H₂O breaking the Si–O back bond of (*O)₃SiF, on amorphous SiO₂ with 4.1 OH per nm², at site 3", "sort": "cleavage of a back bond", "process": "chemical etching, by neutral molecules or atoms in a vacuum, with no ions, light or solvent", "equation": "(*O)₃SiF + H₂O(g) → (*O)₂SiF(OH) + *OH", "notation": "A star marks an atom that is bound to the rest of the solid, a dot a dangling bond, and (g) one molecule or atom in the gas.", "surface": "amorphous SiO₂ with 4.1 OH per nm². On the reacting Si atom, F took the place of OH. The values are those of this slab's site 3 alone, and a glass's other sites can differ widely, even with the same formula.", "molecules": ["H₂O, water"], "series": [{"series": "A molecule breaks one of a surface atom's bonds (the proton's relay: none; the surface: amorphous SiO₂ with 4.1 OH per nm²; the site: 3; the bond: to *O (a back bond); the atom's end groups: F; the atom's bonds to the solid: 3)", "what_changes": "the etchant", "here": "H₂O"}, {"series": "A molecule breaks one of a surface atom's bonds (the etchant: H₂O; the proton's relay: none; the surface: amorphous SiO₂ with 4.1 OH per nm²; the site: 3; the bond: to *O (a back bond); the atom's bonds to the solid: 3)", "what_changes": "the atom's end groups", "here": "F"}, {"series": "A molecule breaks one of a surface atom's bonds (the etchant: H₂O; the proton's relay: none; the atom's end groups: F; the atom's bonds to the solid: 3; the kind of bond: one to the solid)", "what_changes": "the surface and its site, and where an atom has unlike bonds the one that breaks", "here": "amorphous SiO₂ with 4.1 OH per nm²; site 3; (*O)₃SiF; bond to *O (a back bond)"}, {"series": "A molecule breaks one of a surface atom's bonds (the etchant: H₂O; the proton's relay: none; the surface: amorphous SiO₂ with 4.1 OH per nm²; the site: 3; the atom's end groups at first: F; the kind of bond: one to the solid; the earlier steps' gas: HF)", "what_changes": "the number of earlier steps on that atom", "here": "0, (*O)₃SiF, bond to *O (a back bond)"}], "method": {"slab": "The slab was cut from a glass that the learned potential PET-MAD-S 1.6 quenched from the melt, and that r²SCAN+rVV10 relaxed to zero stress. Its lower part is held, and the cut bonds there are capped with H or OH. That potential chose which silanols to condense, and annealed the top, and r²SCAN+rVV10 then chose among several forms. For this record DFT relaxed all but the 34 held atoms of the slab's 100 (Si₂₉H₁₁O₅₉F), in a periodic cell of 12.05 by 12.04 Å at 91° (1.45 nm²) that is 25 Å high.", "dft": "Plane-wave PAW DFT, with a cutoff of 570 eV (around which the plane waves fade out), the Γ point alone, Gaussian smearing of 0.01 eV and a dipole correction. Each gas is one molecule in a box, at the same cutoff. Structures were converged on r²SCAN+rVV10's own forces, to 0.03 eV/Å unless a doubt says otherwise, by our optimiser, in which a learned potential only chooses the next point. Each energy is then a single point with a search for lower electronic states, magnetic ones included. The values in HSE06-D3(BJ), rev-vdW-DF2, RPBE and ωB97M-V are such single points on r²SCAN+rVV10's structures, and not those methods' own minima or saddles. RPBE has no dispersion term, so can put a state that dispersion binds, as it does a large adsorbed molecule, far too high.", "search": "Paths were searched with the potential PET-MAD (PET-MAD-S 1.6, learned from r²SCAN without spin), with D3(BJ) added. From 3 choices of reacting atoms it relaxed 208 poses with the bonds half made, tried to climb from 27 of them to saddles, and drove the bonds from 16 other starts, and found 43 paths, repeats included. 9 of the lowest paths were then tried in DFT. The record gives one that runs downhill from the gas if there is one, and otherwise the lowest, preferring those without side reactions. Each saddle has a negative curvature in DFT, and was followed down on both sides. A lower path, or another reaction altogether, may exist. Any barrier between the gas and the path's start wasn't searched for in DFT. Beside those counts, a second search from 38 new starts, with another learned potential, offered DFT two further paths. The lowest product was also sought by a second search, from new starts.", "clusters": "A value “on a cluster” is the slab's in ωB97M-V, plus the named method's less ωB97M-V's on H7FO4Si2, which is cut from each structure around the reacting atoms, with H on its 5 cut bonds. A gas is its own cluster. Those runs are the DFT code's, all-electron and scalar-relativistic, with the functionals in x2c-TZVPPall with added diffuse functions, and with no counterpoise correction. CCSD(T) is on restricted Hartree–Fock orbitals, with a frozen core and frozen natural orbitals, in x2c-TZVPPall, and MP2 adds the step to x2c-QZVPPall with diffuse functions, without extrapolating. Whatever the cluster leaves out, such as most of a molecule's binding by dispersion, stays the hybrid's. As a test of the cut, the change from r²SCAN+rVV10 to ωB97M-V in the barrier differs by 0.06 eV between cluster and slab, or 4% of that value. The lowest product has a cluster of its own, around its reacting atoms and any other changed bonds, which is cut from the surface before the step too. No test of that cut is given.", "zero_point_terms": "They are harmonic, from the vibrations of 9 atoms at and around the reacting bonds, with all the others held.", "warnings": "The optimiser's points go through the program's interface for dynamics, which can warn of a trajectory's energy whenever the search jumps to an unrelated structure. A real change of electronic state at a given structure shows against its single point, and is then listed as a doubt."}, "known_errors": ["Where 17 saddles from the same search were set against experiments, mostly for small molecules on silicon and metals, r²SCAN+rVV10's energy from the gas was off by 0.38 eV on average (70% of their mean size), and too low in 16. Against seven measured activation energies of eliminations from silanes, halodisilanes and germanes in the gas, r²SCAN+rVV10 with zero-point terms was off by 0.18 eV on average (8%), and missed our mark on the changes between like reactions (0.28 eV off, or about 100% of their mean size). On those molecules ωB97M-V (7%) and CCSD(T) (5%) met our marks. The highest step of one atom's removal didn't predict the measured activation energies of eight whole etches of Si and SiO₂, and missed our mark. Three of those, all by halogens or their atoms, had a stage for which no path to a stable product was found, and the other five were off by 0.8 eV on average (about 80%).", "In a random 44 steps with a whole barrier, a harder search from another seed moved that by a mean 0.04 eV (3%), and lowered no highest saddle by over 0.05 eV, but in two it found only a barrier 0.3 or 0.5 eV (5 or 48%) higher. Of eight with a partial or stray path, it lowered one by 1.05 eV (75% of those barriers' mean). Of 11 with no barrier, it gave a saddle in one. ", "Energies are electronic ones, extrapolated to no smearing, with no zero-point, thermal or entropy terms and no spin–orbit coupling. They hold for this slab and coverage, and the slab's size wasn't varied for this case."], "doubts": ["This is one patch of 1.5 nm² of one glass, whose sites differ from each other and from other patches'. It has strained small rings, and hollows about 5 Å deep."], "reacting_bonds": {"mechanism_searched": "The reacting Si atom gains OH, and the O atom from which it parts gains H.", "site_and_mechanism": "directly", "bonds_to_form": ["Si79–O101", "O68–H102"], "bonds_to_break": ["O101–H102", "Si79–O68"]}, "outcome": "One saddle was found on the path.", "values": [{"quantity": "barrier", "definition": "The energy of the saddle less that of the path's start.", "eV": {"r²SCAN+rVV10": 1.45, "CCSD(T) on a cluster": 1.61, "HSE06-D3(BJ)": 1.49, "rev-vdW-DF2": 1.36, "RPBE": 1.49, "ωB97M-V": 1.51}, "agreement": "The slab's 4 methods with dispersion span 0.15 eV, or 10% of r²SCAN+rVV10's value.", "zero_point_term_to_add_eV": {"r²SCAN+rVV10": -0.04}}, {"quantity": "saddle's energy from the gas", "definition": "The energy of the saddle less that of the reactants apart. It's negative where the saddle lies below the gas's level.", "eV": {"r²SCAN+rVV10": 0.68, "CCSD(T) on a cluster": 0.89, "HSE06-D3(BJ)": 0.79, "rev-vdW-DF2": 0.67, "RPBE": 1.12, "ωB97M-V": 0.79}, "agreement": "The slab's 4 methods with dispersion agree on the sign, and span 0.12 eV, or 18% of r²SCAN+rVV10's value. RPBE, without dispersion, has the same sign as r²SCAN+rVV10.", "zero_point_term_to_add_eV": {"r²SCAN+rVV10": 0.06}}, {"quantity": "reverse barrier", "definition": "The energy of the saddle less that of the path's end.", "eV": {"r²SCAN+rVV10": 1.86, "CCSD(T) on a cluster": 2.02, "HSE06-D3(BJ)": 1.92, "rev-vdW-DF2": 1.79, "RPBE": 2.07, "ωB97M-V": 1.95}, "agreement": "The slab's 4 methods with dispersion span 0.16 eV, or 9% of r²SCAN+rVV10's value.", "zero_point_term_to_add_eV": {"r²SCAN+rVV10": -0.02}}, {"quantity": "adsorption energy", "definition": "The energy of the path's start less that of the reactants apart. It's negative where the gas binds, before it reacts. Only places near the reacting sites were searched.", "eV": {"CCSD(T) on a cluster": -0.71, "HSE06-D3(BJ)": -0.71, "rev-vdW-DF2": -0.69, "RPBE": -0.37, "ωB97M-V": -0.72}, "zero_point_term_to_add_eV": {"r²SCAN+rVV10": 0.1}}, {"quantity": "reaction energy", "definition": "The energy of the path's end less that of the reactants apart. It's negative where the step releases energy. The product is the minimum in which this path ends, and may not be the lowest.", "eV": {"r²SCAN+rVV10": -1.18, "CCSD(T) on a cluster": -1.13, "HSE06-D3(BJ)": -1.14, "rev-vdW-DF2": -1.12, "RPBE": -0.95, "ωB97M-V": -1.16}, "agreement": "The slab's 4 methods with dispersion agree on the sign, and span 0.06 eV, or 5% of r²SCAN+rVV10's value. RPBE, without dispersion, has the same sign as r²SCAN+rVV10.", "zero_point_term_to_add_eV": {"r²SCAN+rVV10": 0.08}}, {"quantity": "reaction energy to the lowest product found", "definition": "The same equation's energy, to the lowest product of a separate search over sites and conformers, which a learned potential proposed and DFT relaxed. No path to that product was calculated. This case's series take this value. Its route or site: directly. In it O68 is bonded to H102 and Si62; Si79 is bonded to F100, O101, O70 and O80; O101 is bonded to H103 and Si79; H102 is bonded to O68. r²SCAN+rVV10 chose that product, and in RPBE the record's other one is lower.", "eV": {"r²SCAN+rVV10": -1.27, "CCSD(T) on a cluster": -1.21, "HSE06-D3(BJ)": -1.19, "rev-vdW-DF2": -1.17, "RPBE": -0.89, "ωB97M-V": -1.25}, "agreement": "The slab's 4 methods with dispersion agree on the sign, and span 0.10 eV, or 8% of r²SCAN+rVV10's value. RPBE, without dispersion, has the same sign as r²SCAN+rVV10."}], "rate_constants": {"about": "log₁₀ of rates in s⁻¹ over one saddle at one site, by harmonic transition-state theory. Each takes its method's energies, and r²SCAN+rVV10's quantum vibrations of the atoms that the zero-point terms cover, with those under 50 cm⁻¹ raised to that. The spread is that of the methods with dispersion. It isn't the whole error, since tunnelling, other paths, anharmonic motion and the other atoms' entropy are left out. None is given where a barrier is too low for the theory, or from a molecule that the method binds by under 3kT. They haven't been checked against measurements, and aren't rates of growth or etching.", "tables": [{"of": "From the gas over the saddle. It's for a free site and an ideal gas at 1 Torr, and holds while adsorbed molecules mostly desorb again. None is given where they would mostly fill the site.", "rates": [{"celsius": 250, "log10_per_second": {"r²SCAN+rVV10": -5.3, "CCSD(T) on a cluster": -7.3, "HSE06-D3(BJ)": -6.3, "rev-vdW-DF2": -5.1, "RPBE": -9.5, "ωB97M-V": -6.4}, "spread_in_decades": 2.2}, {"celsius": 600, "log10_per_second": {"r²SCAN+rVV10": -2.5, "CCSD(T) on a cluster": -3.8, "HSE06-D3(BJ)": -3.2, "rev-vdW-DF2": -2.5, "RPBE": -5.1, "ωB97M-V": -3.2}, "spread_in_decades": 1.3}]}, {"of": "From the path's start over the saddle. The molecule can desorb instead, so this doesn't rank gases by how readily they react.", "rates": [{"celsius": 25, "log10_per_second": {"r²SCAN+rVV10": -11.7, "CCSD(T) on a cluster": -14.3, "HSE06-D3(BJ)": -12.4, "rev-vdW-DF2": -10.1, "RPBE": -12.3, "ωB97M-V": -12.7}, "spread_in_decades": 4.2}, {"celsius": 250, "log10_per_second": {"r²SCAN+rVV10": -1.7, "CCSD(T) on a cluster": -3.2, "HSE06-D3(BJ)": -2.1, "rev-vdW-DF2": -0.8, "RPBE": -2.0, "ωB97M-V": -2.2}, "spread_in_decades": 2.4}, {"celsius": 600, "log10_per_second": {"r²SCAN+rVV10": 3.6, "CCSD(T) on a cluster": 2.7, "HSE06-D3(BJ)": 3.4, "rev-vdW-DF2": 4.2, "RPBE": 3.4, "ωB97M-V": 3.3}, "spread_in_decades": 1.5}]}, {"of": "Backwards from the path's end over the saddle.", "rates": [{"celsius": 25, "log10_per_second": {"r²SCAN+rVV10": -19.1, "CCSD(T) on a cluster": -21.9, "HSE06-D3(BJ)": -20.2, "rev-vdW-DF2": -17.9, "RPBE": -22.6, "ωB97M-V": -20.7}, "spread_in_decades": 4.0}, {"celsius": 250, "log10_per_second": {"r²SCAN+rVV10": -6.0, "CCSD(T) on a cluster": -7.5, "HSE06-D3(BJ)": -6.5, "rev-vdW-DF2": -5.2, "RPBE": -7.9, "ωB97M-V": -6.8}, "spread_in_decades": 2.3}, {"celsius": 600, "log10_per_second": {"r²SCAN+rVV10": 1.0, "CCSD(T) on a cluster": 0.0, "HSE06-D3(BJ)": 0.6, "rev-vdW-DF2": 1.4, "RPBE": -0.2, "ωB97M-V": 0.4}, "spread_in_decades": 1.4}]}]}, "notes": ["The path was built on another form of the surface, to which the potential relaxed it. In DFT that lies 0.02 eV below the prepared one, whose place it takes as the reference."], "states": {"about": "All of these are r²SCAN+rVV10's, unless a key names another method. An atom's number is its place in the cell, and a bonded neighbour is any atom within about 1.3 times the sum of the covalent radii, which at a saddle can be a mere contact. Energies count from the surface before the step, with any arriving gas far away. An imaginary wavenumber is from DFT's curvature along a direction that the optimiser's model gave, so its size is a lower limit. Stiff vibrations are the harmonic ones above 1300 cm⁻¹, of the atoms around the reacting bonds alone. A slab's gap and edges are those of the whole thin slab at its k-points, surface states and underside included, so they aren't the material's own. Where a molecule has no bound empty level, its LUMO is a state of its box. The dipole is the whole cell's, and is positive where its positive end is on top.", "in_order": [{"state": "the surface before the step", "is": "a minimum", "lengths_Å": {"Si79–O68": 1.63}, "bonded_neighbours_Å": {"O68": "Si79 1.63, Si62 1.64", "Si79": "F100 1.59, O70 1.60, O80 1.63, O68 1.63"}, "bader_charges_e": {"O68": -1.67, "Si79": 3.35}, "gap_eV": {"r²SCAN+rVV10": 6.31, "HSE06-D3(BJ)": 7.44}, "band_edges_from_the_vacuum_eV": {"r²SCAN+rVV10": {"highest_filled": -8.28, "lowest_empty": -1.97}, "HSE06-D3(BJ)": {"highest_filled": -9.21, "lowest_empty": -1.78}}, "dipole_e_Å": -0.54, "angles_deg": {"Si79–O68–Si62": 129}}, {"state": "the arriving gas", "is": "a molecule of H₂O", "lengths_Å": {"O101–H102": 0.96}, "stiff_vibrations_per_cm": [1643, 3811, 3912], "bonded_neighbours_Å": {"O101": "H102 0.96, H103 0.96", "H102": "O101 0.96"}, "bader_charges_e": {"O101": -1.14, "H102": 0.57}, "homo_lumo_gap_eV": {"r²SCAN+rVV10": 7.22, "HSE06-D3(BJ)": 7.97}}, {"state": "the path's start", "is": "a minimum", "lengths_Å": {"Si79–O101": 4.36, "O68–H102": 5.54, "O101–H102": 0.96, "Si79–O68": 1.64}, "stiff_vibrations_per_cm": [1659, 3631, 3850], "bonded_neighbours_Å": {"O68": "Si62 1.63, Si79 1.64", "Si79": "F100 1.58, O70 1.59, O80 1.63, O68 1.64", "O101": "H102 0.96, H103 0.97", "H102": "O101 0.96"}, "bader_charges_e": {"O68": -1.67, "Si79": 3.35, "O101": -1.19, "H102": 0.59, "sum over the atoms from the gas": 0.04}, "gap_eV": {"r²SCAN+rVV10": 6.34, "HSE06-D3(BJ)": 7.49}, "dipole_e_Å": -0.31}, {"state": "the saddle", "is": "a saddle", "energy_eV": 0.68, "lengths_Å": {"Si79–O101": 1.79, "O68–H102": 1.47, "O101–H102": 1.05, "Si79–O68": 2.16}, "angles_deg": {"H102–O101–Si79": 91, "O68–Si79–O101": 70, "O101–H102–O68": 130, "Si79–O68–H102": 67}, "imaginary_wavenumber_per_cm": 330, "stiff_vibrations_per_cm": [1502, 2527, 2994], "bonded_neighbours_Å": {"O68": "Si62 1.60, Si79 2.16", "Si79": "F100 1.60, O80 1.62, O70 1.62, O101 1.79, O68 2.16", "O101": "H103 1.01, H102 1.05, Si79 1.79", "H102": "O101 1.05"}, "bader_charges_e": {"O68": -1.58, "Si79": 3.33, "O101": -1.39, "H102": 0.66, "sum over the atoms from the gas": -0.07}, "gap_eV": {"r²SCAN+rVV10": 6.1, "HSE06-D3(BJ)": 7.16}, "dipole_e_Å": -0.33}, {"state": "the path's end", "is": "a minimum", "energy_eV": -1.18, "lengths_Å": {"Si79–O101": 1.61, "O68–H102": 0.96, "O101–H102": 4.91, "Si79–O68": 4.33}, "stiff_vibrations_per_cm": [3735, 3778], "bonded_neighbours_Å": {"O68": "H102 0.96, Si62 1.61", "Si79": "F100 1.58, O101 1.61, O80 1.62, O70 1.63", "O101": "H103 0.97, Si79 1.61", "H102": "O68 0.96"}, "bader_charges_e": {"O68": -1.46, "Si79": 3.35, "O101": -1.46, "H102": 0.63, "sum over the atoms from the gas": -0.2}, "gap_eV": {"r²SCAN+rVV10": 6.29, "HSE06-D3(BJ)": 7.42}, "dipole_e_Å": -0.44}]}, "structures": {"about": "Positions in Å of the reacting groups and the atoms that hold them, with the vacuum along +z. The minima and saddles are r²SCAN+rVV10's. The slab is periodic in its plane, so two bonded atoms may be printed a cell apart.", "the path's start": "Si62 13.23 6.11 12.76; O68 11.71 6.14 13.35; O70 9.70 7.13 14.78; Si79 11.21 6.62 14.83; O80 12.18 7.79 15.41; F100 11.34 5.38 15.81; O101 9.94 3.10 17.06; H102 10.23 3.38 17.93; H103 9.91 3.91 16.53", "the saddle": "Si62 13.18 6.13 12.77; O68 11.73 6.13 13.43; O70 9.69 7.19 14.76; Si79 11.09 6.71 15.41; O80 12.29 7.78 15.53; F100 10.74 6.60 16.97; O101 11.17 4.93 15.30; H102 11.38 4.98 14.27; H103 10.21 4.65 15.45", "the path's end": "Si62 12.91 6.09 12.63; O68 11.32 5.91 12.40; O70 9.77 7.36 14.85; Si79 10.54 7.84 16.20; O80 12.06 8.30 15.88; F100 9.81 9.14 16.74; O101 10.53 6.68 17.32; H102 10.75 6.68 12.41; H103 9.97 5.92 17.09"}, "run_times": ["r²SCAN+rVV10 relaxation, with the learned potential PET-MAD choosing the steps, 11 runs (100 to 103 atoms): 38 to 185 s each on 16 vCPUs (AMD EPYC, AMD EPYC 9755, AMD EPYC 9R45, Intel Xeon, Intel Xeon 6975P-C).", "r²SCAN+rVV10 single point, with a search for lower electronic states, 14 runs (100 to 103 atoms): 35 to 345 s each on 16 vCPUs (AMD EPYC, AMD EPYC 9755, AMD EPYC 9R45, Intel Xeon, Intel Xeon Platinum 8259CL).", "search for the lowest product with the learned potential PET-MAD and D3(BJ) (103 atoms): 686 s on 16 vCPUs (AMD EPYC).", "search for the step's paths with the learned potential PET-MAD and D3(BJ) (103 atoms): 2,927 s on 16 vCPUs (AMD EPYC).", "starts for a second search with the learned potential PET-MAD and D3(BJ) (103 atoms): 521 s on 8 vCPUs (AMD EPYC).", "searches for saddles and their ends with a learned potential, and not DFT (103 atoms): 62 s on one shared H100.", "single points on a second search's paths with the learned potential PET-MAD and D3(BJ) (103 atoms): 140 s on 4 vCPUs (AMD EPYC).", "r²SCAN+rVV10 relaxation of a molecule in the DFT code, with the learned potential PET-MAD choosing the steps (3 atoms): 12 s on 8 vCPUs (AMD EPYC).", "r²SCAN+rVV10 single point of a molecule in the DFT code, with a search for lower electronic states (3 atoms): 12 s on 8 vCPUs (AMD EPYC).", "r²SCAN+rVV10 search for saddles and their ends in the DFT code, with the learned potential PET-MAD choosing the steps (103 atoms): 1,677 s on 16 vCPUs (Intel Xeon).", "first guesses at the step's saddles with the learned potential PET-MAD and D3(BJ) (103 atoms): 325 s on 16 vCPUs (Intel Xeon).", "relaxations with a learned potential, and not DFT (103 atoms): 58 s on one shared H100.", "checks of the proposed structures with the learned potential PET-MAD and D3(BJ) (103 atoms): 77 s on 8 vCPUs (AMD EPYC).", "rev-vdW-DF2 single point, with a search for lower electronic states, 2 runs (100 to 103 atoms): 39 to 42 s each on 16 vCPUs (Intel Xeon).", "RPBE single point, with a search for lower electronic states, 2 runs (100 to 103 atoms): 35 to 58 s each on 16 vCPUs (Intel Xeon).", "HSE06-D3(BJ) single point, with a search for lower electronic states, 2 runs (100 to 103 atoms): 365 to 369 s each on 16 vCPUs (AMD EPYC 9755).", "ωB97M-V single point, with a search for lower electronic states, 2 runs (100 to 103 atoms): 598 to 1,138 s each on 16 vCPUs (AMD EPYC 9755, Intel Xeon 6975P-C).", "rev-vdW-DF2 single point of a molecule in the DFT code, with a search for lower electronic states (3 atoms): 13 s on 8 vCPUs (AMD EPYC).", "RPBE single point of a molecule in the DFT code, with a search for lower electronic states (3 atoms): 6 s on 8 vCPUs (AMD EPYC).", "HSE06-D3(BJ) single point of a molecule in the DFT code, with a search for lower electronic states (3 atoms): 12 s on 8 vCPUs (AMD EPYC).", "ωB97M-V single point of a molecule in the DFT code, with a search for lower electronic states (3 atoms): 32 s on 8 vCPUs (AMD EPYC).", "rev-vdW-DF2 single points on 3 structures in the DFT code, with a search for lower electronic states (103 atoms): 222 s on 16 vCPUs (AMD EPYC 9755).", "RPBE single points on 3 structures in the DFT code, with a search for lower electronic states (103 atoms): 75 s on 16 vCPUs (AMD EPYC).", "HSE06-D3(BJ) single points on 3 structures in the DFT code, with a search for lower electronic states (103 atoms): 1,844 s on 16 vCPUs (Intel Xeon).", "ωB97M-V single points on 3 structures in the DFT code, with a search for lower electronic states (103 atoms): 2,640 s on 16 vCPUs (AMD EPYC 9755).", "r²SCAN+rVV10 force constants by finite differences in the DFT code, 4 runs (100 to 103 atoms): 371 to 636 s each on 16 vCPUs (AMD EPYC, AMD EPYC 9755, Intel Xeon).", "r²SCAN+rVV10 force constants by finite differences in the DFT code (3 atoms): 34 s on 8 vCPUs (AMD EPYC).", "single points of a molecule or a capped cluster in HSE06-D3(BJ), ωB97M-V, r²SCAN+rVV10, in a triple-zeta basis, in the DFT code, 6 runs (3 to 14 atoms): 4 to 37 s each on 8 vCPUs (AMD EPYC, Intel Xeon).", "CCSD(T) of a molecule or a capped cluster in a triple-zeta basis, with MP2 in a quadruple-zeta one, in the DFT code, 5 runs (11 to 14 atoms): 22 to 61 s each on 16 vCPUs (AMD EPYC, Intel Xeon).", "CCSD(T) of a molecule or a capped cluster in a triple-zeta basis, with MP2 in a quadruple-zeta one, in the DFT code (3 atoms): 4 s on 8 vCPUs (AMD EPYC)."]}